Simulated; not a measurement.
{"formula": "Mg2TaN3", "space_group": "C2/m", "property": "Seebeck coefficient against doping and temperature", "of": {"carriers": "electrons"}, "method": {"name": "Boltzmann equation at a constant relaxation time, on r²SCAN's bands with spin–orbit coupling", "program": "The DFT code and BoltzTraP2 26.3.1"}, "notes": ["BoltzTraP2 interpolated the bands from 456 k-points that symmetry leaves distinct, and misses further points near the edges by about 1 meV.", "Each mass is that of one parabolic band with as many electrons and the same conductivity or Seebeck coefficient.", "The values without an axis are for grains of all orientations side by side. In so low a symmetry the axes are the conductivity's principal ones, which are found anew at each doping and temperature.", "While one sign of carrier conducts, the coefficient depends on how the relaxation time changes with energy, and not on its length. The second set of values has scattering in proportion to the density of states, which in doped crystals missed measurements by more, nearly always falling short, and sometimes had the wrong sign.", "Doping only moves the Fermi level in the static crystal's bands, which is crude at 10²¹ per cm³. Phonon drag and polarons are left out, and whether the crystal can be so doped or so heated isn't calculated.", "The remaining notes are on the crystal's structure and ground state.", "The gap in r²SCAN is typically 20 to 30% too narrow, by our tests."], "caution": "Some of these results are doubtful; see the notes after them.", "values": {"net_doping_per_cm3": [1e+18, 1e+19, 1e+20, 1e+21], "seebeck_coefficient_microvolt_per_K": {"300 K": [-406, -215, -72, -45], "600 K": [-509, -315, -153, -79], "900 K": [-594, -398, -224, -106]}, "seebeck_coefficient_with_scattering_by_density_of_states_microvolt_per_K": {"300 K": [-354, -169, -39, -25], "600 K": [-442, -248, -75, -23], "900 K": [-498, -301, -118, -26]}, "seebeck_coefficient_by_axis_microvolt_per_K": {"best conducting": {"300 K": [-406, -215, -72, -46], "600 K": [-506, -312, -147, -80], "900 K": [-587, -391, -216, -107]}, "second": {"300 K": [-406, -215, -72, -34], "600 K": [-505, -310, -143, -64], "900 K": [-579, -383, -205, -92]}, "third": {"300 K": [-405, -215, -78, -57], "600 K": [-538, -346, -206, -96], "900 K": [-658, -463, -289, -123]}}, "conductivity_over_relaxation_time_1e18_per_ohm_m_s": {"300 K": [0.065, 0.64, 6.0, 45], "600 K": [0.061, 0.6, 5.7, 44], "900 K": [0.055, 0.55, 5.2, 41]}, "conductivity_over_relaxation_time_by_axis_1e18_per_ohm_m_s": {"best conducting": {"300 K": [0.087, 0.86, 8.1, 55], "600 K": [0.081, 0.81, 7.5, 53], "900 K": [0.072, 0.72, 6.7, 51]}, "second": {"300 K": [0.086, 0.85, 8.0, 45], "600 K": [0.08, 0.79, 7.3, 44], "900 K": [0.07, 0.69, 6.4, 41]}, "third": {"300 K": [0.021, 0.21, 1.9, 36], "600 K": [0.021, 0.21, 2.2, 34], "900 K": [0.024, 0.24, 2.6, 32]}}, "undoped_seebeck_coefficient_microvolt_per_K": {"900 K": -378}, "undoped_seebeck_coefficient_with_scattering_by_density_of_states_microvolt_per_K": {"900 K": -760}, "undoped_seebeck_coefficient_by_axis_microvolt_per_K": {"best conducting": {"900 K": -436}, "second": {"900 K": -523}, "third": {"900 K": 20}}, "undoped_conductivity_over_relaxation_time_1e18_per_ohm_m_s": {"900 K": 0.00056}, "undoped_conductivity_over_relaxation_time_by_axis_1e18_per_ohm_m_s": {"best conducting": {"900 K": 0.00068}, "second": {"900 K": 0.00067}, "third": {"900 K": 0.00034}}, "undoped_carriers_of_each_sign_per_cm3": {"900 K": 7100000000000000.0}, "fermi_level_above_the_conduction_band_bottom_eV": {"300 K": [-0.06, 0.01, 0.14, 0.4], "600 K": [-0.17, -0.05, 0.12, 0.39], "900 K": [-0.32, -0.14, 0.07, 0.37]}, "conductivity_mass_in_electron_masses": {"300 K": [0.44, 0.44, 0.47, 0.62], "600 K": [0.46, 0.47, 0.5, 0.64], "900 K": [0.51, 0.51, 0.54, 0.68]}, "seebeck_mass_in_electron_masses": {"300 K": [0.51, 0.51, 0.54, 1.5], "600 K": [0.57, 0.57, 0.68, 1.4], "900 K": [0.73, 0.74, 0.84, 1.3]}, "highest_power_factor_over_relaxation_time_1e10_W_per_m_K2_s": {"300 K": 10, "600 K": 28, "900 K": 48}, "doping_at_that_power_factor_per_cm3": {"300 K": 7e+20, "600 K": 8e+20, "900 K": 8e+20}, "seebeck_coefficient_at_that_power_factor_microvolt_per_K": {"300 K": -56, "600 K": -90, "900 K": -118}, "with_a_coefficient_of_at_least_100_microvolt_per_K": {"highest_power_factor_over_relaxation_time_1e10_W_per_m_K2_s": {"300 K": 3.5, "600 K": 28}, "doping_at_that_power_factor_per_cm3": {"300 K": 3e+19, "600 K": 6e+20}, "seebeck_coefficient_at_that_power_factor_microvolt_per_K": {"300 K": -130, "600 K": -100}}, "gap_of_these_bands_eV": 1.51}, "structure": {"cell": {"a": 5.35, "b": 9.251, "c": 5.351, "beta": 109.64}, "sites": [["Mg", "2a", 0, 0, 0], ["Mg", "2d", 0, 0.5, 0.5], ["Mg", "4g", 0, 0.3372, 0], ["Ta", "4h", 0, 0.168, 0.5], ["N", "4i", 0.2308, 0, 0.7377], ["N", "8j", 0.2479, 0.1743, 0.2672]], "relaxed_in": "r²SCAN", "starting_structure": "a guess, made by putting other elements into another crystal's structure, and relaxing or resizing it with learned potentials"}, "ground_state": {"method": "r²SCAN", "program": "dft", "energy_above_hull_meV_per_atom": 0, "magnetic_order": "none"}, "notes_on_the_results": {"notes": ["The bands have a gap of 1.51 eV, against a gap of 1.54 eV without spin–orbit coupling.", "Within 0.3 eV of their bottom, the conduction bands have minima at the zone-boundary point k = (0, 1, 0) (one valley) and at the zone-boundary point k = (0.5, 0.5, −0.5) (2 valleys, 0.27 eV higher). Here k is in the reciprocal axes of the conventional cell. Valleys with a barrier of under 15 meV between them count as one.", "The undoped values hang on the gap, and the coefficient above all on the assumption that electrons and holes have the same relaxation time. At 900 K they hold only for a perfect crystal, since a real one's defects can outnumber so few carriers. At 300 and 600 K the gap is too wide for the sums to give them.", "The highest power factor is sought among the dopings of 10¹⁷ to 10²¹ per cm³ that give the coefficient the carriers' own sign, and leave the Fermi level within 0.5 eV of the gap. At 300 and 600 K its coefficient is under 100 μV/K in size, so the carriers' own conduction of heat would leave a poor thermoelectric."], "on_the_method": {"known_error": "In our only tests with gaps over 1 eV in r²SCAN, on three oxides and TiCoSb, whose gaps reach 2.2 eV, it fell short of all 14 measured coefficients, typically by a third."}}, "run_times": {"this_property": ["r²SCAN+SOC single point with band energies, 3 runs (12 atoms, 84 k-points): from 12 s (bands at 86 k-points) to 25 s (bands at 241 k-points) on 16 vCPUs, summing to 59 s.", "BoltzTraP2, band interpolation and Boltzmann transport (12 atoms, 8 bands, 456 irreducible k-points): 8 s on 4 vCPUs (AMD EPYC).", "BoltzTraP2, band interpolation and search for valleys (12 atoms, 8 bands, 456 irreducible k-points): 5 s on 4 vCPUs (AMD EPYC).", "Together these used 17 vCPU-minutes."]}}